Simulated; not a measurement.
{"formula": "NaYP2S6", "space_group": "P-1", "property": "infrared spectrum", "method": {"name": "r²SCAN, from the harmonic vibrations at Γ and the Born charges", "program": "dft", "known_error": "In our tests of r²SCAN on 200 measured infrared and Raman lines of 41 crystals, half of the frequencies were within 1.6% and nine in ten within 7%, soft ones worst, but no intensity was compared with a measurement."}, "notes": ["By symmetry, the optical modes are 30Ag, seen in Raman spectra alone; and 27Au, seen in infrared spectra alone.", "Only a few kinds of bond are examined in naming a mode's motion, so it may also stretch others.", "The lines are at their harmonic, transverse frequencies. Stability away from Γ wasn't calculated. Intensities are areas, averaged over directions and for a mole of the formula as it's written. A relative one has the largest as 100, and is null where symmetry forbids the line. Only the main shares of the kinetic energy are given.", "The remaining notes are on the crystal's structure and ground state.", "The gap in r²SCAN is typically 20 to 30% too narrow, by our tests."], "structure": {"cell": {"a": 6.937, "b": 7.16, "c": 9.172, "alpha": 87.09, "beta": 87.99, "gamma": 87.8}, "sites": [["Na", "2i", 0.0307, 0.1019, 0.2228], ["Y", "2i", 0.4781, 0.619, 0.248], ["P", "2i", 0.148, 0.5391, 0.5282], ["P", "2i", 0.4343, 0.8925, 0.9355], ["S", "2i", 0.1479, 0.5343, 0.7488], ["S", "2i", 0.1963, 0.7891, 0.4275], ["S", "2i", 0.2065, 0.8003, 0.0595], ["S", "2i", 0.3325, 0.3367, 0.4508], ["S", "2i", 0.3573, 0.317, 0.0617], ["S", "2i", 0.372, 0.0188, 0.7414]], "relaxed_in": "r²SCAN", "starting_structure": "a calculated one from the Open Quantum Materials Database"}, "values": {"infrared_active_lines": 27, "strongest_line_cm-1": 604, "its_intensity_km_per_mol": 958, "total_intensity_km_per_mol": 2989, "highest_polar_longitudinal_frequency_cm-1": 638, "lines": [{"frequency_cm-1": 62, "symmetry": "Au", "relative_intensity": 2, "raman_active": false, "kinetic_energy": "Na 78%"}, {"frequency_cm-1": 67, "symmetry": "Au", "relative_intensity": 5, "raman_active": false, "kinetic_energy": "S 52%, Na 27%, P 17%", "motion": "shifts P₂S₆ groups"}, {"frequency_cm-1": 70, "symmetry": "Ag", "relative_intensity": null, "raman_active": true, "kinetic_energy": "S 41%, Y 32%, Na 25%"}, {"frequency_cm-1": 76, "symmetry": "Ag", "relative_intensity": null, "raman_active": true, "kinetic_energy": "S 47%, Na 27%, Y 25%"}, {"frequency_cm-1": 77, "symmetry": "Ag", "relative_intensity": null, "raman_active": true, "kinetic_energy": "Na 62%, S 24%"}, {"frequency_cm-1": 85, "symmetry": "Au", "relative_intensity": 1, "raman_active": false, "kinetic_energy": "S 57%, Y 18%, P 16%"}, {"frequency_cm-1": 90, "symmetry": "Ag", "relative_intensity": null, "raman_active": true, "kinetic_energy": "S 35%, Na 32%, Y 28%"}, {"frequency_cm-1": 102, "symmetry": "Ag", "relative_intensity": null, "raman_active": true, "kinetic_energy": "S 51%, Y 25%, Na 20%"}, {"frequency_cm-1": 102, "symmetry": "Au", "relative_intensity": 4, "raman_active": false, "kinetic_energy": "S 63%, Na 15%"}, {"frequency_cm-1": 112, "symmetry": "Au", "relative_intensity": 2, "raman_active": false, "kinetic_energy": "S 61%, Na 18%, Y 17%"}, {"frequency_cm-1": 116, "symmetry": "Au", "relative_intensity": 7, "raman_active": false, "kinetic_energy": "Na 44%, S 44%"}, {"frequency_cm-1": 118, "symmetry": "Ag", "relative_intensity": null, "raman_active": true, "kinetic_energy": "S 50%, Y 34%"}, {"frequency_cm-1": 127, "symmetry": "Ag", "relative_intensity": null, "raman_active": true, "kinetic_energy": "Na 36%, S 32%, Y 26%"}, {"frequency_cm-1": 129, "symmetry": "Au", "relative_intensity": 5, "raman_active": false, "kinetic_energy": "S 67%, Y 18%", "motion": "bends P₂S₆ groups"}, {"frequency_cm-1": 136, "symmetry": "Au", "relative_intensity": 0, "raman_active": false, "kinetic_energy": "S 76%"}, {"frequency_cm-1": 139, "symmetry": "Ag", "relative_intensity": null, "raman_active": true, "kinetic_energy": "S 71%, Na 22%"}, {"frequency_cm-1": 144, "symmetry": "Au", "relative_intensity": 5, "raman_active": false, "kinetic_energy": "S 54%, P 24%, Y 16%"}, {"frequency_cm-1": 152, "symmetry": "Ag", "relative_intensity": null, "raman_active": true, "kinetic_energy": "S 70%, Y 21%", "motion": "turns P₂S₆ groups"}, {"frequency_cm-1": 156, "symmetry": "Ag", "relative_intensity": null, "raman_active": true, "kinetic_energy": "S 78%"}, {"frequency_cm-1": 161, "symmetry": "Au", "relative_intensity": 12, "raman_active": false, "kinetic_energy": "S 49%, Y 20%, Na 19%"}, {"frequency_cm-1": 162, "symmetry": "Au", "relative_intensity": 9, "raman_active": false, "kinetic_energy": "S 60%, Y 26%"}, {"frequency_cm-1": 166, "symmetry": "Ag", "relative_intensity": null, "raman_active": true, "kinetic_energy": "S 59%, Na 18%, P 16%"}, {"frequency_cm-1": 173, "symmetry": "Au", "relative_intensity": 10, "raman_active": false, "kinetic_energy": "S 48%, Na 27%, Y 20%"}, {"frequency_cm-1": 174, "symmetry": "Ag", "relative_intensity": null, "raman_active": true, "kinetic_energy": "S 67%, Y 24%", "motion": "stretches Y–S"}, {"frequency_cm-1": 181, "symmetry": "Au", "relative_intensity": 7, "raman_active": false, "kinetic_energy": "S 64%, Y 25%", "motion": "bends P₂S₆ groups"}, {"frequency_cm-1": 181, "symmetry": "Ag", "relative_intensity": null, "raman_active": true, "kinetic_energy": "S 78%", "motion": "bends P₂S₆ groups"}, {"frequency_cm-1": 194, "symmetry": "Au", "relative_intensity": 2, "raman_active": false, "kinetic_energy": "S 86%", "motion": "bends P₂S₆ groups"}, {"frequency_cm-1": 196, "symmetry": "Ag", "relative_intensity": null, "raman_active": true, "kinetic_energy": "S 78%", "motion": "bends P₂S₆ groups"}, {"frequency_cm-1": 210, "symmetry": "Au", "relative_intensity": 11, "raman_active": false, "kinetic_energy": "S 82%", "motion": "bends P₂S₆ groups"}, {"frequency_cm-1": 220, "symmetry": "Ag", "relative_intensity": null, "raman_active": true, "kinetic_energy": "S 86%", "motion": "bends P₂S₆ groups"}, {"frequency_cm-1": 224, "symmetry": "Ag", "relative_intensity": null, "raman_active": true, "kinetic_energy": "S 85%", "motion": "bends P₂S₆ groups"}, {"frequency_cm-1": 225, "symmetry": "Au", "relative_intensity": 2, "raman_active": false, "kinetic_energy": "S 89%", "motion": "bends P₂S₆ groups"}, {"frequency_cm-1": 230, "symmetry": "Ag", "relative_intensity": null, "raman_active": true, "kinetic_energy": "S 80%, Y 15%", "motion": "bends P₂S₆ groups"}, {"frequency_cm-1": 240, "symmetry": "Ag", "relative_intensity": null, "raman_active": true, "kinetic_energy": "S 82%", "motion": "bends P₂S₆ groups"}, {"frequency_cm-1": 250, "symmetry": "Au", "relative_intensity": 5, "raman_active": false, "kinetic_energy": "S 75%", "motion": "bends P₂S₆ groups"}, {"frequency_cm-1": 260, "symmetry": "Ag", "relative_intensity": null, "raman_active": true, "kinetic_energy": "S 82%", "motion": "bends P₂S₆ groups"}, {"frequency_cm-1": 266, "symmetry": "Au", "relative_intensity": 10, "raman_active": false, "kinetic_energy": "S 85%", "motion": "bends P₂S₆ groups"}, {"frequency_cm-1": 271, "symmetry": "Au", "relative_intensity": 3, "raman_active": false, "kinetic_energy": "S 92%", "motion": "bends P₂S₆ groups"}, {"frequency_cm-1": 273, "symmetry": "Ag", "relative_intensity": null, "raman_active": true, "kinetic_energy": "S 83%", "motion": "bends P₂S₆ groups"}, {"frequency_cm-1": 278, "symmetry": "Ag", "relative_intensity": null, "raman_active": true, "kinetic_energy": "S 84%", "motion": "bends P₂S₆ groups"}, {"frequency_cm-1": 283, "symmetry": "Au", "relative_intensity": 27, "raman_active": false, "kinetic_energy": "S 54%, P 45%", "motion": "bends P₂S₆ groups"}, {"frequency_cm-1": 287, "symmetry": "Ag", "relative_intensity": null, "raman_active": true, "kinetic_energy": "S 87%", "motion": "bends P₂S₆ groups"}, {"frequency_cm-1": 294, "symmetry": "Au", "relative_intensity": 15, "raman_active": false, "kinetic_energy": "S 58%, P 38%", "motion": "bends P₂S₆ groups"}, {"frequency_cm-1": 384, "symmetry": "Ag", "relative_intensity": null, "raman_active": true, "kinetic_energy": "S 81%, P 19%", "motion": "stretches P–P"}, {"frequency_cm-1": 389, "symmetry": "Ag", "relative_intensity": null, "raman_active": true, "kinetic_energy": "S 79%, P 21%", "motion": "stretches P–P"}, {"frequency_cm-1": 444, "symmetry": "Au", "relative_intensity": 13, "raman_active": false, "kinetic_energy": "S 79%, P 21%", "motion": "stretches P–S symmetrically"}, {"frequency_cm-1": 453, "symmetry": "Au", "relative_intensity": 12, "raman_active": false, "kinetic_energy": "S 81%, P 19%", "motion": "stretches P–S symmetrically"}, {"frequency_cm-1": 548, "symmetry": "Ag", "relative_intensity": null, "raman_active": true, "kinetic_energy": "P 73%, S 27%", "motion": "stretches P–S"}, {"frequency_cm-1": 560, "symmetry": "Ag", "relative_intensity": null, "raman_active": true, "kinetic_energy": "P 75%, S 25%", "motion": "stretches P–S symmetrically"}, {"frequency_cm-1": 571, "symmetry": "Ag", "relative_intensity": null, "raman_active": true, "kinetic_energy": "P 67%, S 33%", "motion": "stretches P–S antisymmetrically"}, {"frequency_cm-1": 574, "symmetry": "Au", "relative_intensity": 23, "raman_active": false, "kinetic_energy": "P 60%, S 40%", "motion": "stretches P–S antisymmetrically"}, {"frequency_cm-1": 586, "symmetry": "Ag", "relative_intensity": null, "raman_active": true, "kinetic_energy": "P 64%, S 36%", "motion": "stretches P–S antisymmetrically"}, {"frequency_cm-1": 591, "symmetry": "Au", "relative_intensity": 18, "raman_active": false, "kinetic_energy": "P 60%, S 40%", "motion": "stretches P–S antisymmetrically"}, {"frequency_cm-1": 601, "symmetry": "Ag", "relative_intensity": null, "raman_active": true, "kinetic_energy": "P 64%, S 36%", "motion": "stretches P–S antisymmetrically"}, {"frequency_cm-1": 604, "symmetry": "Au", "relative_intensity": 100, "raman_active": false, "kinetic_energy": "P 62%, S 38%", "motion": "stretches P–S antisymmetrically"}, {"frequency_cm-1": 613, "symmetry": "Ag", "relative_intensity": null, "raman_active": true, "kinetic_energy": "P 66%, S 34%", "motion": "stretches P–S antisymmetrically"}, {"frequency_cm-1": 623, "symmetry": "Au", "relative_intensity": 2, "raman_active": false, "kinetic_energy": "P 61%, S 39%", "motion": "stretches P–S antisymmetrically"}]}, "ground_state": {"method": "r²SCAN", "program": "dft", "energy_above_hull_meV_per_atom": 0, "magnetic_order": "none"}, "notes_on_the_results": {"notes": ["The Born charges, as means over directions and each element's atoms, are 1.31 for Na, 3.40 for Y, 2.11 for P and −1.49 for S. A line's dipole needn't follow from the mean Born charges, since their principal values run from 2.92 to 4.19 for Y, from 1.18 to 3.31 for P and from −2.47 to −0.68 for S."]}, "run_times": {"this_property": ["r²SCAN DFPT Γ-point phonons, permittivity and Born charges with their ground state (20 atoms, 36 k-points, further k-points of its own for the field's response): 81 s on 16 vCPUs (Intel Xeon)."]}}